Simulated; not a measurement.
{"formula": "Sr3Zn2Sn4", "space_group": "C2/m", "property": "electric field gradients and quadrupole couplings", "method": {"name": "r²SCAN", "program": "dft", "known_error": "In our tests on 74 crystals, 83 quadrupole couplings of various elements lay typically 10% from the measured ones, and within 25% four times in five, though small ones can be far off."}, "notes": ["The gradients are for atoms at rest. Vzz is the tensor's principal value of largest size. A coupling is the size of eQVzz/h, for the isotope's tabulated quadrupole moment Q (Stone, IAEA, INDC(NDS)-0833, 2021). A site's number counts its element's sites in the structure's order.", "Spin–orbit coupling is left out, which can move the gradients at and beside Sn. In our tests it moved some heavy elements' by next to nothing, and Bi's in Bi₂Se₃ by over half."], "caution": "Some of these results are doubtful; see the notes after them.", "values": {"sites": {"Sr1": {"Vzz_1e21_V_per_m2": 2.23, "asymmetry": 0.6, "isotope": "87Sr", "quadrupole_coupling_size_MHz": 16.4, "highest_NQR_line_MHz": 2.66}, "Sr2": {"Vzz_1e21_V_per_m2": -1.02, "asymmetry": 0.56, "isotope": "87Sr", "quadrupole_coupling_size_MHz": 7.49, "highest_NQR_line_MHz": 1.22}, "Zn": {"Vzz_1e21_V_per_m2": 6.93, "asymmetry": 0.22, "Vzz_axis": "at 87° to its shortest bond (to Sn)", "isotope": "67Zn", "quadrupole_coupling_size_MHz": 20.4, "highest_NQR_line_MHz": 6.07}, "Sn1": {"Vzz_1e21_V_per_m2": 14.6, "asymmetry": 0.34}, "Sn2": {"Vzz_1e21_V_per_m2": -14.9, "asymmetry": 0.79}}}, "structure": {"cell": {"a": 12.561, "b": 4.633, "c": 9.287, "beta": 99.04}, "sites": [["Sr", "2a", 0, 0, 0], ["Sr", "4i", 0.341, 0, 0.3297], ["Zn", "4i", 0.3749, 0, 0.7016], ["Sn", "4i", 0.0626, 0, 0.3821], ["Sn", "4i", 0.3001, 0, 0.9491]], "relaxed_in": "r²SCAN", "starting_structure": "a calculated one from the Alexandria database"}, "ground_state": {"method": "r²SCAN", "program": "dft", "energy_above_hull_meV_per_atom": 17, "magnetic_order": "none"}, "notes_on_the_results": {"notes": ["At Sr1, Sr2, Sn1 and Sn2, a coarser mesh of k-points may change the gradient by up to a quarter, or by 0.04 × 10²¹ V/m² where it is small."]}, "run_times": {"this_property": ["r²SCAN single point with electric field gradients, 2 runs (9 atoms): 28 s (1,620 k-points) and 29 s (750 k-points) on 16 vCPUs (Intel Xeon)."]}}